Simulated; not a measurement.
{"formula": "Ce(HPO3)2", "space_group": "P-3m1", "property": "infrared spectrum", "method": {"name": "r²SCAN+rVV10, from the harmonic vibrations at Γ and the Born charges, with the response to a field in r²SCAN", "program": "dft", "known_error": "In our tests of r²SCAN on 200 measured infrared and Raman lines of 41 crystals, half of the frequencies were within 1.6% and nine in ten within 7%, soft ones worst, but no intensity was compared with a measurement."}, "notes": ["By symmetry, the optical modes are 4A1g + 5Eg, seen in Raman spectra alone; 4A2u + 5Eu, seen in infrared spectra alone; and A1u + A2g, seen in neither.", "Only a few kinds of bond are examined in naming a mode's motion, so it may also stretch others.", "The lines are at their harmonic, transverse frequencies, and a negative one is imaginary. Stability away from Γ wasn't calculated. Intensities are areas, averaged over directions and for a mole of the formula as it's written. A relative one has the largest as 100, and is null where symmetry forbids the line. Brackets give the direction of the field that is absorbed. Only the main shares of the kinetic energy are given.", "The remaining notes are on the crystal's structure and ground state.", "The gap in r²SCAN+rVV10 is typically 20 to 30% too narrow, by our tests."], "caution": "Some of these results are doubtful; see the notes after them.", "structure": {"cell": {"a": 5.748, "c": 5.186}, "sites": [["Ce", "1a", 0, 0, 0], ["H", "2d", "1/3", "2/3", 0.4056], ["P", "2d", "1/3", "2/3", 0.6755], ["O", "6i", 0.1867, 0.8133, 0.7616]], "relaxed_in": "r²SCAN+rVV10", "starting_structure": "a measured one from the Crystallography Open Database"}, "values": {"infrared_active_lines": 9, "strongest_line_cm-1": null, "as_calculated_for_the_unstable_structure": {"strongest_line_cm-1": 979, "its_intensity_km_per_mol": 5845, "total_intensity_km_per_mol": 12611, "highest_polar_longitudinal_frequency_cm-1": 2495, "lines": [{"frequency_cm-1": -54, "symmetry": "A2g", "relative_intensity": null, "raman_active": false, "kinetic_energy": "O 100%", "motion": "turns HPO₃ groups"}, {"frequency_cm-1": 50, "symmetry": "Eg", "relative_intensity": null, "raman_active": true, "kinetic_energy": "O 92%", "motion": "turns HPO₃ groups"}, {"frequency_cm-1": 125, "symmetry": "A1u", "relative_intensity": null, "raman_active": false, "kinetic_energy": "O 100%", "motion": "turns HPO₃ groups"}, {"frequency_cm-1": 158, "symmetry": "Eu (⊥ c)", "relative_intensity": 4, "raman_active": false, "kinetic_energy": "O 79%, Ce 19%", "motion": "turns HPO₃ groups"}, {"frequency_cm-1": 229, "symmetry": "Eg", "relative_intensity": null, "raman_active": true, "kinetic_energy": "O 70%, P 24%", "motion": "shifts HPO₃ groups"}, {"frequency_cm-1": 230, "symmetry": "A2u (∥ c)", "relative_intensity": 5, "raman_active": false, "kinetic_energy": "Ce 52%, O 36%"}, {"frequency_cm-1": 232, "symmetry": "A1g", "relative_intensity": null, "raman_active": true, "kinetic_energy": "O 55%, P 43%", "motion": "shifts HPO₃ groups"}, {"frequency_cm-1": 255, "symmetry": "Eu (⊥ c)", "relative_intensity": 24, "raman_active": false, "kinetic_energy": "O 60%, Ce 30%"}, {"frequency_cm-1": 428, "symmetry": "Eu (⊥ c)", "relative_intensity": 0, "raman_active": false, "kinetic_energy": "O 66%, P 25%", "motion": "bends HPO₃ groups"}, {"frequency_cm-1": 446, "symmetry": "Eg", "relative_intensity": null, "raman_active": true, "kinetic_energy": "O 75%, P 21%", "motion": "bends HPO₃ groups"}, {"frequency_cm-1": 504, "symmetry": "A2u (∥ c)", "relative_intensity": 5, "raman_active": false, "kinetic_energy": "P 56%, O 42%", "motion": "bends HPO₃ groups"}, {"frequency_cm-1": 525, "symmetry": "A1g", "relative_intensity": null, "raman_active": true, "kinetic_energy": "O 54%, P 45%", "motion": "bends HPO₃ groups"}, {"frequency_cm-1": 967, "symmetry": "Eg", "relative_intensity": null, "raman_active": true, "kinetic_energy": "H 42%, P 38%, O 21%"}, {"frequency_cm-1": 979, "symmetry": "Eu (⊥ c)", "relative_intensity": 100, "raman_active": false, "kinetic_energy": "H 50%, P 34%, O 16%", "motion": "bends HPO₃ groups"}, {"frequency_cm-1": 1015, "symmetry": "A2u (∥ c)", "relative_intensity": 14, "raman_active": false, "kinetic_energy": "O 91%", "motion": "stretches P–O symmetrically"}, {"frequency_cm-1": 1031, "symmetry": "Eg", "relative_intensity": null, "raman_active": true, "kinetic_energy": "H 48%, O 42%"}, {"frequency_cm-1": 1035, "symmetry": "Eu (⊥ c)", "relative_intensity": 60, "raman_active": false, "kinetic_energy": "O 47%, H 40%", "motion": "stretches P–O antisymmetrically"}, {"frequency_cm-1": 1064, "symmetry": "A1g", "relative_intensity": null, "raman_active": true, "kinetic_energy": "O 91%", "motion": "stretches P–O symmetrically"}, {"frequency_cm-1": 2490, "symmetry": "A2u (∥ c)", "relative_intensity": 4, "raman_active": false, "kinetic_energy": "H 97%", "motion": "stretches P–H"}, {"frequency_cm-1": 2491, "symmetry": "A1g", "relative_intensity": null, "raman_active": true, "kinetic_energy": "H 97%", "motion": "stretches P–H"}]}}, "ground_state": {"method": "r²SCAN+rVV10", "program": "dft", "energy_above_hull_meV_per_atom": 120, "magnetic_order": "none"}, "notes_on_the_results": {"notes": ["No line or strength counts as a value, since the structure is unstable.", "The Born charges, as means over directions and each element's atoms, are 5.59 for Ce, −0.32 for H, 4.06 for P and −2.18 for O. A line's dipole needn't follow from the mean Born charges, since their principal values run from 2.35 to 4.91 for P and from −4.40 to −0.98 for O.", "An imaginary frequency means that in r²SCAN+rVV10 the crystal would distort along that vibration. Moving the atoms along the vibration at 54i cm⁻¹ would lower the space group to P-3.", "The remaining notes are on the crystal's structure and ground state.", "Its volume ends 6% smaller and its cell's c ends 8% shorter than in the measured structure from which it began. The calculation leaves out thermal and zero-point expansion."]}, "run_times": {"this_property": ["r²SCAN+rVV10 finite-difference Γ-point phonons with their ground state (11 atoms, 150 k-points): 1.8 min on 16 vCPUs (AMD EPYC).", "r²SCAN DFPT permittivity and Born charges with their ground state (11 atoms, 150 k-points, 6×6×6 k-mesh for the field's response in a reduced basis, 800-point k-mesh for the sum of the electric susceptibility): 69 s on 16 vCPUs (AMD EPYC).", "Together these used 47 vCPU-minutes."]}}